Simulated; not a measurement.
{"formula": "C3H4N4O", "space_group": "P2_1/c", "property": "electric field gradients and quadrupole couplings", "method": {"name": "r²SCAN+rVV10", "program": "dft", "known_error": "In our tests on 74 crystals, 83 quadrupole couplings of various elements lay typically 10% from the measured ones, and within 25% four times in five, though small ones can be far off."}, "notes": ["The gradients are for atoms at rest. Vzz is the tensor's principal value of largest size. A coupling is the size of eQVzz/h, for the isotope's tabulated quadrupole moment Q (Stone, IAEA, INDC(NDS)-0833, 2021). A site's number counts its element's sites in the structure's order.", "Our tests had no ²H, and no ¹⁴N in a molecule. Where water or a CH₃, NH₃ or NH₄ group turns, a measured coupling is an average, and can be far smaller.", "The remaining notes are on the crystal's structure and ground state.", "In a crystal of molecules, the gap in r²SCAN+rVV10 was typically 35 to 45% narrower than by G₀W₀ in our tests."], "values": {"sites": {"C1": {"Vzz_1e21_V_per_m2": 3.41, "asymmetry": 0.22}, "C2": {"Vzz_1e21_V_per_m2": -1.3, "asymmetry": 0.39}, "C3": {"Vzz_1e21_V_per_m2": -2.46, "asymmetry": 0.41}, "H1": {"Vzz_1e21_V_per_m2": 3.05, "asymmetry": 0.18, "isotope": "2H", "quadrupole_coupling_size_MHz": 0.211, "highest_NQR_line_MHz": 0.168}, "H2": {"Vzz_1e21_V_per_m2": 2.91, "asymmetry": 0.07, "isotope": "2H", "quadrupole_coupling_size_MHz": 0.201, "highest_NQR_line_MHz": 0.154}, "H3": {"Vzz_1e21_V_per_m2": 3.09, "asymmetry": 0.18, "isotope": "2H", "quadrupole_coupling_size_MHz": 0.213, "highest_NQR_line_MHz": 0.17}, "H4": {"Vzz_1e21_V_per_m2": 2.62, "asymmetry": 0.16, "isotope": "2H", "quadrupole_coupling_size_MHz": 0.181, "highest_NQR_line_MHz": 0.143}, "O": {"Vzz_1e21_V_per_m2": -12.6, "asymmetry": 0.7, "isotope": "17O", "quadrupole_coupling_size_MHz": 7.77, "highest_NQR_line_MHz": 2.16}, "N1": {"Vzz_1e21_V_per_m2": -5.53, "asymmetry": 0.4, "Vzz_axis": "at 88° to the line to its nearest atom, an H", "isotope": "14N", "quadrupole_coupling_size_MHz": 2.73, "highest_NQR_line_MHz": 2.32}, "N2": {"Vzz_1e21_V_per_m2": -9.19, "asymmetry": 0.59, "Vzz_axis": "at 35° to its shortest bond (to C)", "isotope": "14N", "quadrupole_coupling_size_MHz": 4.54, "highest_NQR_line_MHz": 4.08}, "N3": {"Vzz_1e21_V_per_m2": -7.66, "asymmetry": 0.06, "Vzz_axis": "at 50° to its shortest bond (to C)", "isotope": "14N", "quadrupole_coupling_size_MHz": 3.79, "highest_NQR_line_MHz": 2.9}, "N4": {"Vzz_1e21_V_per_m2": 5.27, "asymmetry": 0.67, "Vzz_axis": "at 73° to the line to its nearest atom, an H", "isotope": "14N", "quadrupole_coupling_size_MHz": 2.61, "highest_NQR_line_MHz": 2.39}}}, "structure": {"cell": {"a": 3.484, "b": 17.248, "c": 7.472, "beta": 112.02}, "sites": [["C", "4e", 0.1119, 0.0813, 0.3106], ["C", "4e", 0.1715, 0.6292, 0.348], ["C", "4e", 0.3746, 0.1623, 0.8872], ["H", "4e", 0.181, 0.0157, 0.8328], ["H", "4e", 0.135, 0.1641, 0.7451], ["H", "4e", 0.2444, 0.5328, 0.8825], ["H", "4e", 0.4641, 0.2166, 0.4561], ["O", "4e", 0.3882, 0.1118, 0.4526], ["N", "4e", 0.0502, 0.0055, 0.2869], ["N", "4e", 0.1677, 0.706, 0.3401], ["N", "4e", 0.4506, 0.5996, 0.5141], ["N", "4e", 0.46, 0.7259, 0.51]], "relaxed_in": "r²SCAN+rVV10", "starting_structure": "a measured one from the Crystallography Open Database"}, "ground_state": {"method": "r²SCAN+rVV10", "program": "dft", "energy_above_hull_meV_per_atom": 134, "magnetic_order": "none"}, "notes_on_the_results": {"notes": ["By Löwdin's projections, N1's p orbital along the axis of Vzz holds 1.59 electrons, and the two across it 1.30 each on average; N2's p orbital along the axis of Vzz holds 1.55 electrons, and the two across it 1.11 each on average; N3's p orbital along the axis of Vzz holds 1.56 electrons, and the two across it 1.18 each on average. These counts move charge from anions to cations, so they compare only between sites with like neighbours, and to about 0.03 electron. In our tests such counts followed large changes of a gradient, but not always those of about 10%.", "The remaining notes are on the crystal's structure and ground state.", "Its volume ends 9% smaller than in the measured structure from which it began. The calculation leaves out thermal and zero-point expansion."]}, "run_times": {"this_property": ["r²SCAN+rVV10 single point with electric field gradients (48 atoms, 120 k-points): 19 s on 16 vCPUs (Intel Xeon).", "r²SCAN+rVV10 single point (48 atoms, 120 k-points): 53 s on 16 vCPUs (Intel Xeon).", "Together these used 19 vCPU-minutes."]}}